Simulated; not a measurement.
{"subject": "Diffusion of one B adatom on Co(10-10)", "series": ["Adatoms on Co(10-10), in which the adatom changes", "B adatoms on metals' hcp (10-10) faces, in which the substrate's metal changes"], "substrate": "The cell has Co₆₄ and one adatom, in 10.06 × 8.18 Å at 90°, and is 23.1 Å high. It was cut from the hcp crystal (a = 2.516 Å in RPBE, and r²SCAN+rVV10's c/a of 1.626), with close-packed rows along x, and its lowest 24 atoms are held. In RPBE the slab's moments of over 0.3 μB are all parallel. The clean slab was relaxed in each semilocal method, also from one random shake, which found nothing lower by over 0.02 eV. No other reconstruction was tried, whatever the real face does.", "method": {"RPBE": "Plane-wave PAW in the DFT code, with a cutoff of 420 eV (the middle of a smooth one), 3 × 4 k-points shifted off Γ, Gaussian smearing of 0.15 eV extrapolated to zero, and a dipole correction. Spin is collinear, with a free moment. Each site and saddle is converged to 0.03 eV/Å on DFT's own forces, and each saddle's DFT curvature along its path is negative or nearly zero, unless a doubt says otherwise. Forces had an SCF tolerance of 1e-6 eV an atom, which is looser than the default. Each energy had the default, and the program's search for lower electronic states. In a magnetic slab that search keeps the order of the slab's moments.", "r²SCAN+rVV10": "Converged in the same way at its own lattice constant (-2.1%), with a cutoff of 510 eV. Its points began at RPBE's, and it had no search of its own for other sites or paths.", "search": "The learned potential PET-OMat-S v1.0.0, corrected to this case's 16 RPBE points, proposed the structures. From 8 unlike places it found 2 sites and traced 3 paths between sites. Exchange with the surface's atoms isn't covered. Every energy here is DFT's, but which sites a saddle joins, and the stability of each point in other directions, rest on that corrected potential.", "left_out": "The energies have no zero-point or thermal part, and no spin–orbit coupling. The cell is neutral, and the surface has no defects but those named."}, "known_errors": ["Against 87 measured barriers on flat faces, mostly of metals, r²SCAN+rVV10's median error is 26% (0.08 eV), more often too high than too low, which misses our mark of 20%. Between cases that share an adatom or a substrate and differ by over 0.1 eV, it has the right order in 169 of 186 pairs, with a mean error of 47% of the mean difference. The measurements have errors too, and those of different laboratories sometimes differ severalfold. On the 67 that all three have, the median errors are 25% in r²SCAN+rVV10, 26% in PBEsol and 19% in RPBE.", "Against 26 measured adsorption energies of metal atoms, nearly all on metals, r²SCAN+rVV10's median error is 26% (0.53 eV; always guessing the measured median gives 15%), and it binds too strongly in 21. That misses our mark of 10%.", "A harder search from other starts, begun on another potential, was made for 24 random cases of this sort. It changed none of 31 barriers by over 0.03 eV, and 2 more had a value in only one of the searches. Rearranged structures are only met by chance, and it met one over 0.1 eV below the usual search's lowest in 1 of those cases. In one its lowest site was 1.6 eV (20%) higher.", "In 15 random cases on flat metals, two more layers with a finer k-mesh and more vacuum changed barriers by a mean of 0.01 eV (2% of their mean size) and at most 0.03 eV, and adsorption energies by a mean of 0.04 eV (1% or less of their mean size) and at most 0.14 eV. In 1 case the larger cell gave no barrier. In one more the two cells' lowest sites were unlike structures, 2.8 eV apart.", "In 11 random cases on flat metals, a wider cell changed barriers by a mean of 0.01 eV (3% of their mean size) and at most 0.07 eV, and adsorption energies by a mean of 0.04 eV (1% of their mean size) and at most 0.11 eV. In one more the two cells' lowest sites were unlike structures, 1.1 eV apart."], "meanings": "An adsorption energy is from the clean slab and the free atom, and is negative where the atom binds. A barrier for hopping is the highest saddle on the lowest route that was found from the adatom's lowest site to a copy of it, less that site's energy. A structure counts as rearranged, and not as a site, if an atom of the slab has left its place, or if the adatom lies over 2 Å below where it would touch the slab from above (by covalent radii).", "energies_eV": {"barrier for hopping, in the easiest direction": {"RPBE": 0.584, "r²SCAN+rVV10": 0.63}, "barrier for hopping, in any other direction": {"RPBE": 1.172, "r²SCAN+rVV10": 1.3}, "adsorption energy": {"RPBE": -5.64, "r²SCAN+rVV10": -5.998}}, "rates_per_second": {"about": "At 25, 100, 250 and 400 °C, for crossing one copy of that saddle from the site that its barrier counts from, by transition-state theory with no tunnelling or recrossing. Every method takes RPBE's prefactors, which treat the adatom alone, on a held slab, as a quantum harmonic oscillator. The prefactors haven't been checked against measurements, and an error of 0.1 eV in a barrier changes a rate 49-fold at 25 °C and 5.6-fold at 400 °C.", "hopping, in the easiest direction": {"prefactor": "1.1e13, 1.1e13, 1.0e13, 1.0e13 (from vibrations of 11.6, 12.9 and 15.7 THz at the site, and 14.0 and 16.5 THz across the saddle)", "RPBE": "1.5e3, 1.4e5, 2.5e7, 4.4e8", "r²SCAN+rVV10": "2.5e2, 3.3e4, 8.9e6, 2.0e8"}, "hopping, in any other direction": {"prefactor": "7.8e12, 7.9e12, 8.1e12, 8.2e12 (from vibrations of 11.6, 12.9 and 15.7 THz at the site, and 12.8 and 22.0 THz across the saddle)", "RPBE": "1.2e-7, 1.2e-3, 4.2e1, 1.4e4", "r²SCAN+rVV10": "8.2e-10, 2.2e-5, 2.4e0, 1.5e3"}}, "routes_in_RPBE": {"barrier for hopping, in the easiest direction": "The route runs along the close-packed rows. On the corrected potential the route has 2 moves, of 1.6 and 1.6 Å, and advances by (2.5, 0.0) Å.", "barrier for hopping, in any other direction": "The route runs across the close-packed rows. On the corrected potential the route has 3 moves, of 1.6, 2.2 and 1.6 Å, and advances by (0.0, -4.1) Å."}, "sites_and_saddles_in_RPBE": {"lowest site": {"place": "a long bridge, in the trough", "nearest_neighbours_A": "2 Co at 1.93, 2 Co at 2.03", "height_over_the_clean_slab's_outermost_atom_A": 0.7, "most_displaced_atom_of_the_slab": "Co, by 0.14 Å", "adatom's_Bader_charge_e": -0.27, "adatom's_Hirshfeld_moment_muB_along_the_top_layer's": -0.14, "change_in_the_work_function_eV": 0.08, "atoms_around_the_adatom_A": "B 0.00 0.00 0.00; Co 1.40 0.00 -1.33; Co -1.40 0.00 -1.33; Co 0.00 1.93 -0.63; Co 0.00 -1.93 -0.63; Co 2.52 2.07 -0.69; Co -2.52 2.07 -0.69; Co -2.52 -2.07 -0.69; Co 2.52 -2.07 -0.69; Co 0.00 0.00 -3.50; Co 1.25 2.05 -2.77; Co -1.25 2.05 -2.77; Co 1.25 -2.05 -2.77; Co -1.25 -2.05 -2.77; Co -3.81 0.00 -1.32; Co 3.81 0.00 -1.32"}, "saddle of the hop in the easiest direction": {"energy_over_the_lowest_site_eV": 0.584, "place": "0.9 Å from a hollow of the trough", "nearest_neighbours_A": "1 Co at 1.85, 1 Co at 1.87, 1 Co at 2.06", "height_over_the_clean_slab's_outermost_atom_A": 0.88, "most_displaced_atom_of_the_slab": "Co, by 0.13 Å", "adatom's_Bader_charge_e": -0.16, "adatom's_Hirshfeld_moment_muB_along_the_top_layer's": -0.18, "change_in_the_work_function_eV": 0.12, "adatom's_rough_share_of_the_motion_along_the_path": 0.76, "atoms_around_the_adatom_A": "B 0.00 0.00 0.00; Co -0.36 -0.94 -1.56; Co 1.01 1.31 -0.88; Co -1.52 1.14 -0.78; Co 2.18 -0.82 -1.45; Co 0.94 -2.90 -0.86; Co -0.31 1.19 -2.96; Co -2.86 -0.85 -1.52; Co -1.58 -2.92 -0.87; Co -0.32 3.24 -1.51; Co 3.48 1.22 -0.89; Co 0.95 -0.85 -3.68; Co 2.22 1.20 -2.99; Co -1.58 -0.86 -3.71; Co -0.30 -2.94 -2.99"}, "saddle of the hop in another direction": {"energy_over_the_lowest_site_eV": 1.172, "place": "a short bridge, on a row", "nearest_neighbours_A": "1 Co at 1.79, 1 Co at 1.80", "height_over_the_clean_slab's_outermost_atom_A": 0.83, "most_displaced_atom_of_the_slab": "Co, by 0.35 Å", "adatom's_Bader_charge_e": -0.06, "adatom's_Hirshfeld_moment_muB_along_the_top_layer's": -0.17, "change_in_the_work_function_eV": 0.23, "adatom's_rough_share_of_the_motion_along_the_path": 0.96, "atoms_around_the_adatom_A": "B 0.00 0.00 0.00; Co -1.60 0.00 -0.81; Co 1.60 0.00 -0.81; Co 0.00 1.92 -1.27; Co 0.00 -1.92 -1.27; Co 0.00 0.00 -2.84; Co -2.54 2.07 -1.47; Co -2.54 -2.08 -1.47; Co 2.54 2.07 -1.47; Co 2.54 -2.08 -1.47; Co -2.55 0.00 -2.99; Co 2.55 0.00 -2.99; Co -3.87 0.00 -0.85; Co 3.87 0.00 -0.85"}, "other site 1": {"energy_over_the_lowest_site_eV": 0.575, "place": "0.9 Å from a hollow of the trough", "nearest_neighbours_A": "1 Co at 1.87, 1 Co at 1.92, 1 Co at 1.93", "height_over_the_clean_slab's_outermost_atom_A": 0.93, "most_displaced_atom_of_the_slab": "Co, by 0.07 Å", "adatom's_Bader_charge_e": -0.16, "adatom's_Hirshfeld_moment_muB_along_the_top_layer's": -0.19, "change_in_the_work_function_eV": 0.14, "atoms_around_the_adatom_A": "B 0.00 0.00 0.00; Co -0.01 1.00 -1.58; Co 1.27 -1.15 -0.87; Co -1.29 -1.14 -0.87; Co 2.52 0.92 -1.55; Co -2.54 0.92 -1.55; Co -0.01 -1.12 -3.00; Co 1.25 2.99 -0.92; Co -1.27 2.99 -0.92; Co -0.01 -3.16 -1.56; Co 3.76 -1.13 -0.94; Co -3.77 -1.13 -0.94; Co 1.25 0.93 -3.74; Co -1.27 0.93 -3.74; Co 2.51 -1.12 -3.03; Co -2.53 -1.12 -3.03"}}, "clean_surface": {"work_function_eV": {"RPBE": 4.54, "r²SCAN+rVV10": 4.82}, "top_layer's_d_band_centre_from_the_Fermi_level_eV": {"RPBE": {"Co": -1.37}}, "largest_Hirshfeld_moment_of_an_atom_muB": {"RPBE": 1.88, "r²SCAN+rVV10": 1.96}}, "free_atom": {"moment_muB": {"RPBE": 1.0, "r²SCAN+rVV10": 1.0}}, "run_times": ["r²SCAN+rVV10 relaxation of a bulk metal in the DFT code (2 atoms): 14 s on 8 vCPUs (AMD EPYC).", "r²SCAN+rVV10 relaxation of a clean slab (64 atoms): 392 s on 16 vCPUs (AMD EPYC).", "RPBE relaxation of a bulk metal in the DFT code (2 atoms): 13 s on 8 vCPUs (AMD EPYC).", "RPBE relaxation of a clean slab, 2 runs (64 atoms): 38 to 169 s each on 16 vCPUs (AMD EPYC).", "search for sites and paths on the learned potential PET-OMat-S v1.0.0 (65 atoms): 93 s on 8 vCPUs (AMD EPYC).", "RPBE single points that steer the search in the DFT code, 4 runs (65 atoms): 11 to 19 s each on one H100.", "search for sites and paths on the learned potential PET-OMat-S v1.0.0, corrected to the DFT points so far, 4 runs (65 atoms): 90 to 191 s each on 8 vCPUs (AMD EPYC, Intel Xeon).", "RPBE points that settle a minimum, and its search for lower states, in the DFT code, 2 runs (65 atoms): 26 to 31 s each on one H100.", "RPBE points that settle a saddle, and its search for lower states, in the DFT code, 2 runs (65 atoms): 33 to 37 s each on one H100.", "RPBE single point of a clean slab, with the search for lower states, in the DFT code (64 atoms): 175 s on 16 vCPUs (AMD EPYC).", "RPBE states of a free atom in the DFT code (1 atoms): 189 s on 8 vCPUs (Intel Xeon).", "RPBE single points for the adatom's vibrations in the DFT code, 3 runs (65 atoms): 30 to 31 s each on one H100.", "r²SCAN+rVV10 single point of a clean slab, with the search for lower states, in the DFT code (64 atoms): 408 s on 16 vCPUs (AMD EPYC).", "r²SCAN+rVV10 states of a free atom in the DFT code (1 atoms): 610 s on 8 vCPUs (Intel Xeon).", "r²SCAN+rVV10 points that settle a minimum, and its search for lower states, in the DFT code (65 atoms): 49 s on one H100.", "r²SCAN+rVV10 points that settle a saddle, and its search for lower states, in the DFT code, 2 runs (65 atoms): 56 to 65 s each on one H100."]}